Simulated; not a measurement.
{"formula": "SbOF", "space_group": "Pnma", "property": "large polarons", "method": {"name": "r²SCAN+rVV10, by Fröhlich's model and Feynman's solution of it, from the band masses, the Born charges and the vibrations at Γ, with the response to a field in r²SCAN", "program": "dft", "known_error": "In our tests on six simple semiconductors and halides, the electrons' coupling lay within 20% of the value that follows from measurements in five (listed by Devreese, arXiv:cond-mat/0004497) and was half of it in CuCl (whose measured phonon we took from memory), and holes, edges of d or f bands and compounds of Pb, Bi or Po weren't tested."}, "notes": ["Spin–orbit coupling is left out. Where an edge is made of the levels of Sb, other than s levels, it can change that carrier's mass severalfold, and the other values change with the mass.", "Masses are in electron masses, at the polar phonons' energy from each band edge, and α is the Fröhlich coupling. The model leaves out short-range forces, which can trap a carrier whatever its α.", "Here k is in the reciprocal vectors of the cell that is given.", "The remaining notes are on the crystal's structure and ground state.", "The gap in r²SCAN+rVV10 is typically 20 to 30% too narrow, by our tests."], "structure": {"cell": {"a": 8.861, "b": 4.074, "c": 5.36}, "sites": [["Sb", "4c", 0.0718, 0.25, 0.2188], ["O", "4c", 0.4426, 0.25, 0.5891], ["F", "4c", 0.2666, 0.25, 0.0428]], "relaxed_in": "r²SCAN+rVV10", "starting_structure": "a measured one from the Crystallography Open Database"}, "values": {"electron_frohlich_coupling": 3.23, "electron_polaron_binding_meV": 169, "electron_polaron_mass_m_e": 1.9, "hole_frohlich_coupling": 3.78, "hole_polaron_binding_meV": 196, "hole_polaron_mass_m_e": 3.2, "mean_longitudinal_polar_phonon_meV": 50}, "ground_state": {"method": "r²SCAN+rVV10", "program": "dft", "energy_above_hull_meV_per_atom": 0, "magnetic_order": "none"}, "notes_on_the_results": {"notes": ["ε∞ is 3.86 and ε₀ is 19.2, and 1/ε∞ − 1/ε₀, as a mean over directions, is 0.191. The longitudinal polar modes that screen most lie between 22 and 80 meV. One mean stands for them only roughly.", "Electrons, at a point near k = (0, 0.45, 0): the conductivity mass is 0.91, and α uses ⟨√m⟩² = 0.97. Summed over the polar modes, α is 3.23, and with a mean phonon of 50 meV the length √(ħ/2mω) is 8.8 Å. The polaron is bound by 169 meV, and its mass is 1.9.", "Holes, at Γ: the conductivity mass is 1.1, and α uses ⟨√m⟩² = 1.3. Summed over the polar modes, α is 3.78, and with a mean phonon of 49 meV the length √(ħ/2mω) is 7.7 Å. The polaron is bound by 196 meV, and its mass is 3.2. With the band's anisotropy, the coupling adds to the polaron's mass, to first order, as α = 4.61 would in a round band. By direction and band, the masses run from about 0.66 to 6.0 or more, so one mass stands for them only roughly.", "Each band within 0.12 eV of an edge is calculated out to 0.4 Å⁻¹ from it, and interpolated smoothly between the calculated directions. The conductivity mass is from the carriers' mean squared speed in those bands, by Boltzmann's weights. Their kT is set to two fifths of the phonons' energy, so that a parabolic band's current would be carried at that energy.", "For the coupling and the range of masses, a band is taken as a parabola in each direction, which understates α and the polaron's mass where it flattens further out. Where it doesn't reach the phonons' energy, the parabola is fitted where it comes nearest to that, and is rough. In the coupling, a split-off band counts by its Boltzmann factor at 300 K, or is left out if it's over 0.04 eV away and flat in some direction. A polaron's mass is the conductivity mass times the factor that Feynman's whole solution gives for the ellipsoid that best fits its band."]}, "run_times": {"this_property": ["r²SCAN+rVV10 finite-difference Γ-point phonons with their ground state (12 atoms, 48 k-points): 27 s on 16 vCPUs (AMD EPYC).", "r²SCAN DFPT permittivity and Born charges with their ground state (12 atoms, 48 k-points, further k-points of its own for the field's response): 11 s on 16 vCPUs (AMD EPYC).", "r²SCAN+rVV10 single point with band energies (12 atoms, 48 k-points, bands at 99 k-points): 7 s on 16 vCPUs (AMD EPYC).", "r²SCAN+rVV10 single point with band energies, 3 runs (12 atoms, 48 k-points): from 8 s (bands at 1 k-point) to 17 s (bands at 169 k-points) on 4 vCPUs, summing to 38 s.", "Together these used 15 vCPU-minutes."]}}